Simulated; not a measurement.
{"formula": "MgRhAu2", "space_group": "P4/mmm", "property": "Mössbauer parameters", "of": {"nucleus": "197Au"}, "method": {"name": "r²SCAN", "program": "dft", "known_error": "Those of linear gold(I) were 11 to 38% too small, and those of square-planar gold(III) up to 1.9 mm/s off, most of all where the measured one is near zero."}, "notes": ["Spin–orbit coupling is left out, which can move the gradients at and beside Au. In our tests it moved some heavy elements' by next to nothing, and Bi's in Bi₂Se₃ by over half."], "structure": {"cell": {"a": 3.998, "c": 4.02}, "sites": [["Mg", "1a", 0, 0, 0], ["Rh", "1c", 0.5, 0.5, 0], ["Au", "2e", 0, 0.5, 0.5]], "relaxed_in": "r²SCAN", "starting_structure": "a calculated one from the Alexandria database"}, "values": {"sites": {"Au": {"isomer_shift_mm_per_s": null, "quadrupole_splitting_mm_per_s": 1.65, "Vzz_1e21_V_per_m2": 15.2, "asymmetry": 0.36, "Vzz_axis": "at right angles to c"}}}, "ground_state": {"method": "r²SCAN", "program": "dft", "energy_above_hull_meV_per_atom": 24, "magnetic_order": "none"}, "notes_on_the_results": {"notes": ["The parameters are for atoms at rest. Velocities are for the γ ray of 77.3 keV. The splitting has the sign of eQVzz, for the ground level's tabulated quadrupole moment Q of +547 mb (Stone, IAEA, INDC(NDS)-0833, 2021).", "At Au the isomer shift comes out as +2.18 mm/s.", "By Löwdin's projections in the DFT code, Au's d orbitals hold 9.73 electrons, and dxy + dx²−y² − (dxz + dyz)/2 − dz² is −0.04, with z along the axis of Vzz. These counts move charge from anions to cations, so they compare only between sites with like neighbours, and to about 0.03 electron. A positive imbalance makes Vzz more positive, but uneven p orbitals, which aren't counted, often outweigh it.", "The isomer shift is against a source in Pt, from the density at the nucleus by a straight line that is fitted to the measured shifts of 12 sites. It misses those by nearly a fifth of their range, so the shift isn't given as a value."]}, "run_times": {"this_property": ["r²SCAN single point with electric field gradients (4 atoms, 14,896 k-points): 2.4 min on 4 vCPUs (Intel Xeon).", "r²SCAN single point with electric field gradients on a coarser k-mesh as a check (4 atoms, 6,144 k-points): 41 s on 4 vCPUs (Intel Xeon).", "r²SCAN single point (4 atoms, 3,168 k-points): 18 s on 4 vCPUs (AMD EPYC).", "Together these used 14 vCPU-minutes."]}}